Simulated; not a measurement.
{"material": "amorphous HfSiO₄", "defect": "Si in place of Hf", "method": "These results are calculated by density functional theory, in the hybrid HSE06 unless a key names another functional. The film is modelled by 6 periodic cells, with no surface, which were chosen from 8 for a low energy, a wide gap and few dangling bonds. First the learned potential PET-MAD-S 1.6 quenched them from the melt at about 70 K/ps, with springs to keep hot anions from pairing. r²SCAN then aged each by keeping whichever of over 100 local disturbances lowered it, and r²SCAN+rVV10 relaxed it to zero stress. Plain r²SCAN then relaxed its atoms once more. Each site is a random Hf atom of a cell. The film only relaxes about the defect, and isn't melted or annealed with it, so an impurity that was there during growth may be bonded otherwise. Our plane-wave PAW DFT code relaxed each charge at fixed volume and spin, first in r²SCAN (500 eV) from distorted starts and from the neighbouring charges' structures, and then in HSE06 (450 eV) from the best of those, at Γ. Spin–orbit coupling and zero-point motion are left out. Charged cells have Kumagai and Oba's correction, and vertical levels that of Gake et al., both in our own code, with the film's dielectric constants from perturbation theory in r²SCAN, at Γ in one to three of its cells.", "known_error": "In our tests, mostly on vacancies, H and main-group guests in oxides and nitrides, a site's thermodynamic level in HSE06 moved by 0.05 eV in VASP at the same structures (root mean square), by 0.2 in a cell four times as large, and by 0.2 with 60% more starts, which moved a mean of six sites by 0.1. Most hardly moved, and a few by 1 eV or more. Those starts moved HSE06's vertical levels by 0.4 eV, and formation energies in both HSE06 and r²SCAN by 0.2, apart from two sites in Si₃N₄. Where we compared them, HSE06's gaps of such cells lay from about 1.5 eV under measured ones (SiO₂ and AlN) to about 1 over (Nb₂O₅), so whether a level near an edge is in a real film's gap isn't settled.", "check_against_measurements": "In HSE06, eleven vertical levels in amorphous oxides were 0.9 eV from measured absorption, photoemission and detrapping energies (root mean square), which misses our bar of 0.6, though an absorption also has the attraction that these leave out. The error in a change was 1.2 eV, against 2.1 for predicting none. HSE06's thermodynamic levels in two silicate glasses failed against redox potentials in melts: under 80% of pairs were in order, and changes were worse than predicting none. A melt compensates each charge and these cells don't, and the errors follow the defect's charge, by about 1 eV for each unit.", "definitions": "A level is the Fermi level at which two relaxed charges are equal in energy, whatever barrier lies between them. A vertical level keeps the atoms of its first charge, and has no attraction between electron and hole. Each method's edges are its own highest filled and lowest empty levels of the same cell with nothing added. They can be tail states, and they and the film's own traps can lie on the miscoordinated atoms that a fast quench leaves. U is the level at which a charge gains an electron less that at which it loses one. It is given only at sites where every carrier is on or beside the defect, and the spin on the Si changes in both steps with no bond between anions made or broken, so its mean needn't be the difference of the mean levels. A carrier counts as spread if under about half of it lies in a sphere of 15 atoms' volume. So small a cell can't hold a shallow, hydrogen-like state. A state with no unpaired electron is spin-restricted. Each method has its own state of each charge, which is the lowest that it found, except that one with a spread carrier has to be 0.7 eV lower to count, and one with a carrier trapped elsewhere 0.5 eV. Charges that weren't tried can be lower, as the film itself can trap further carriers. A bond is any contact within 0.45 Å of the covalent radii's sum that no third atom bridges at over 80°. Formation energies have the Fermi level at the method's own valence edge, and exchange atoms with Si and hcp Hf. They leave out what the glass itself gained, where undoing the defect shows a gain. If the Si held all the change, its formal valence would be the charge plus 4. An atom's spin or share is that in its Voronoi cell.", "charges_tried": ["+1", "0", "−1", "−2"], "site": "1 of 6", "place_angstrom": [6.05, 4.79, 9.26], "bonds_of_the_Hf_that_was_there_in_r2scan": "O at 1.91, O at 1.94, O at 2.02, O at 2.03, O at 2.27, O at 2.52 Å", "the_host_cells_atoms_by_number_of_bonds_in_r2scan": {"Hf": {"5": 2, "6": 12, "7": 2, "8": 2}, "O": {"2": 36, "3": 31, "4": 5}, "Si": {"4": 17, "5": 1}}, "structure_before_relaxing_made_from_the_r2scan_host": {"lattice_angstrom": [[11.572, 0.355, 0.356], [0.357, 11.033, -0.283], [0.352, -0.285, 11.253]], "positions_angstrom": {"Hf1": [3.25, 3.2, 6.67], "Hf2": [8.77, 5.44, 6.01], "Hf3": [0.59, 6.2, 6.61], "Hf4": [2.67, 8.62, 6.15], "Hf5": [2.84, 6.57, 9.41], "Hf6": [0.67, 9.71, -0.12], "Hf7": [3.5, 2.41, 3.36], "Hf8": [0.32, 1.63, 1.77], "Hf9": [6.57, 3.13, 6.55], "Hf10": [3.47, 0.75, 0.31], "Hf11": [0.49, 3.52, 4.79], "Hf12": [5.27, 6.72, 6.67], "Hf13": [10.59, 7.65, 10.1], "Hf14": [1.68, 0.74, 9.2], "Hf15": [11.48, 4.37, 10.07], "Hf16": [1.31, 0.48, 5.88], "Hf17": [9.54, 1.51, 6.75], "O18": [0.95, 11.45, 3.17], "O19": [2.25, 2.2, 5.0], "O20": [1.36, 9.3, 1.7], "O21": [9.23, 7.22, 6.86], "O22": [10.44, 0.63, 1.52], "O23": [2.72, 4.37, 1.02], "O24": [3.57, 7.61, -0.39], "O25": [12.03, 2.6, 9.55], "O26": [6.79, 7.86, 6.3], "O27": [2.51, 6.87, 7.48], "O28": [1.27, 7.74, 10.05], "O29": [8.77, 8.81, 4.76], "O30": [7.35, 1.3, 6.93], "O31": [4.82, 6.25, 8.56], "O32": [0.79, 5.78, 1.98], "O33": [4.19, 7.6, 5.08], "O34": [7.98, 6.93, 1.69], "O35": [8.7, 7.55, 10.51], "O36": [-0.24, 2.93, 3.08], "O37": [8.14, 6.01, 4.29], "O38": [10.87, 5.4, 5.78], "O39": [4.35, 8.7, 7.47], "O40": [11.38, 2.32, 6.17], "O41": [5.96, 10.83, 7.88], "O42": [2.33, 1.64, 7.45], "O43": [4.88, 3.63, 7.69], "O44": [1.59, -0.82, 7.57], "O45": [10.54, 9.04, 8.75], "O46": [7.94, 2.31, 10.97], "O47": [0.63, 8.27, 6.69], "O48": [7.37, 4.51, 2.29], "O49": [1.61, 0.21, 11.35], "O50": [9.88, 5.38, 2.55], "O51": [4.13, 5.16, 5.46], "O52": [1.75, 9.58, 4.54], "O53": [8.53, -0.8, 2.84], "O54": [9.13, 0.39, 5.13], "O55": [3.86, 10.68, 9.33], "O56": [8.26, 9.83, 7.06], "O57": [7.31, 3.33, 8.68], "O58": [2.26, 4.65, 9.83], "O59": [8.8, 3.46, 6.42], "O60": [4.78, 4.02, 10.45], "O61": [3.35, 6.24, 2.9], "O62": [3.01, 2.12, 10.37], "O63": [1.59, 4.37, 6.51], "O64": [11.44, 6.11, 8.83], "O65": [4.05, 9.95, 0.64], "O66": [9.31, 1.62, 8.73], "O67": [11.15, 5.99, 11.46], "O68": [11.04, 9.53, 3.81], "O69": [12.18, 10.65, 9.55], "O70": [4.76, 1.98, 5.74], "O71": [7.08, 1.96, 2.25], "O72": [11.33, 11.1, 6.94], "O73": [7.05, 5.64, 10.69], "O74": [2.15, 4.15, 3.54], "O75": [9.59, 4.01, 9.84], "O76": [5.38, 1.24, 0.36], "O77": [3.33, -0.32, 5.83], "O78": [6.33, 10.63, 5.29], "O79": [10.3, 9.41, 0.4], "O80": [6.86, 3.3, 4.59], "O81": [6.02, 8.14, 0.68], "O82": [4.99, 3.48, 2.77], "O83": [5.7, 8.91, 9.7], "O84": [4.37, 0.65, 3.6], "O85": [2.46, 1.77, 1.84], "O86": [7.9, 0.17, 0.53], "O87": [1.85, 6.72, 5.0], "O88": [11.48, 3.96, 0.87], "O89": [6.81, 5.27, 6.91], "Si90": [6.59, 3.31, 3.01], "Si91": [7.07, 10.86, 6.71], "Si92": [3.26, 3.67, 10.72], "Si93": [2.26, 5.2, 2.3], "Si94": [9.12, -0.37, 1.41], "Si95": [0.91, 9.81, 3.16], "Si96": [11.12, 5.43, 1.56], "Si97": [4.96, 9.76, 8.54], "Si98": [8.31, 8.41, 6.26], "Si99": [9.52, 10.05, 4.04], "Si100": [4.74, 8.7, -0.11], "Si101": [7.26, 7.19, 0.26], "Si102": [11.75, 9.94, 8.05], "Si103": [6.94, 1.49, 0.7], "Si104": [8.58, 2.77, 9.56], "Si105": [3.35, 6.29, 4.53], "Si106": [4.61, 0.39, 5.17], "Si107": [8.31, 5.74, 2.7], "Si108": [6.05, 4.79, 9.26]}}, "gap_in_hse06_ev": 5.88, "gap_in_r2scan_ev": 4.72, "levels": [{"charges": "+1/0", "above_valence_edge_in_hse06_ev": 0.92, "below_conduction_edge_in_hse06_ev": 4.96, "above_valence_edge_in_r2scan_ev": 0.28, "notes_on_hse06": ["Here a carrier lies mainly on the film's atoms beyond the defect's first neighbours at charge +1, in a trap that the film has anyway or that the defect made."]}, {"charges": "0/−1", "above_valence_edge_in_hse06_ev": 5.38, "below_conduction_edge_in_hse06_ev": 0.5, "above_valence_edge_in_r2scan_ev": 4.59, "notes_on_hse06": ["Here a carrier lies mainly on the film's atoms beyond the defect's first neighbours at charge −1, in a trap that the film has anyway or that the defect made."]}, {"charges": "−1/−2", "above_valence_edge_in_hse06_ev": 5.36, "below_conduction_edge_in_hse06_ev": 0.52, "above_valence_edge_in_r2scan_ev": 4.51, "notes_on_hse06": ["Here a carrier lies mainly on the film's atoms beyond the defect's first neighbours at charge −1, in a trap that the film has anyway or that the defect made."]}, {"charges": "0/−2", "above_valence_edge_in_hse06_ev": 5.37, "below_conduction_edge_in_hse06_ev": 0.51, "above_valence_edge_in_r2scan_ev": 4.55}], "vertical_levels": [{"from_charge": "−2", "to_charge": "−1", "above_valence_edge_in_hse06_ev": 2.76, "below_conduction_edge_in_hse06_ev": 3.12}], "states_in_hse06": [{"charge": "+1", "unpaired_electrons": 1, "carriers": "some trapped elsewhere in the film", "lowest_of_the_charges_tried_at_fermi_levels": "below 0.92 eV", "formation_energy_in_r2scan_ev": 1.57, "correction_included_in_hse06_ev": -0.1, "bonds_of_the_added_Si": "O at 1.60, O at 1.60, O at 1.61, O at 1.67 Å", "atoms_with_most_spin": [{"atom": "O44", "spin": 0.64, "from_the_added_atom_angstrom": 7.2, "bonds": "Hf at 2.12, Hf at 2.17, Hf at 2.30 Å"}, {"atom": "O77", "spin": 0.27, "from_the_added_atom_angstrom": 7.1, "bonds": "Si at 1.64, Hf at 2.15, Hf at 2.54 Å"}], "other_minima": [{"uncorrected_energy_over_this_in_hse06_ev": 0.18, "unpaired_electrons": 1}, {"uncorrected_energy_over_this_in_hse06_ev": 0.39, "unpaired_electrons": 1}, {"uncorrected_energy_over_this_in_hse06_ev": 0.74, "unpaired_electrons": 1, "carriers": "on or beside the defect"}], "unpaired_electrons_tried_in_either_method": [1], "starts": {"HSE06": 6, "r²SCAN": 10}, "largest_force_ev_per_angstrom": 0.042, "relaxed_positions_of_atoms_that_moved_over_0.15_angstrom": {"Hf1": [3.06, 3.39, 6.59], "Hf2": [8.64, 5.66, 6.05], "Hf3": [0.29, 6.24, 6.48], "Hf4": [2.86, 8.48, 6.17], "Hf5": [2.46, 6.55, 9.46], "Hf7": [3.51, 2.76, 3.32], "Hf9": [6.42, 3.25, 6.5], "Hf11": [0.34, 3.5, 4.66], "Hf12": [5.41, 6.53, 7.05], "Hf17": [9.47, 1.69, 6.73], "O18": [1.05, 11.38, 3.26], "O19": [2.15, 2.31, 4.92], "O21": [9.76, 7.41, 6.72], "O23": [2.95, 4.48, 0.88], "O24": [3.48, 7.54, -0.65], "O25": [11.99, 2.48, 9.71], "O26": [7.3, 7.47, 6.64], "O27": [3.09, 6.85, 7.65], "O28": [1.05, 7.74, 10.13], "O31": [5.92, 6.1, 8.89], "O32": [0.88, 6.02, 1.53], "O33": [4.3, 7.09, 5.25], "O35": [8.58, 7.28, 10.47], "O36": [-0.53, 2.69, 3.1], "O37": [8.29, 6.17, 4.27], "O38": [10.74, 5.37, 5.65], "O39": [4.66, 8.76, 7.33], "O41": [6.06, 10.91, 8.01], "O42": [2.17, 1.74, 7.4], "O43": [4.65, 4.37, 7.27], "O44": [2.04, -0.72, 7.41], "O47": [0.91, 8.27, 7.0], "O48": [7.66, 4.35, 2.5], "O50": [10.05, 5.53, 2.58], "O51": [3.61, 4.5, 4.81], "O52": [1.81, 9.42, 4.58], "O57": [7.15, 3.69, 8.83], "O59": [8.69, 3.6, 6.43], "O60": [4.86, 4.01, 10.11], "O61": [3.18, 6.25, 2.89], "O63": [1.34, 4.45, 6.49], "O64": [11.58, 6.19, 8.83], "O65": [4.03, 9.81, 0.59], "O66": [9.19, 1.8, 8.69], "O67": [11.01, 5.95, 11.33], "O69": [12.44, 10.53, 9.39], "O70": [4.69, 2.01, 6.19], "O73": [7.05, 5.19, 11.03], "O74": [1.73, 4.11, 3.1], "O80": [6.65, 3.0, 4.57], "O81": [5.86, 7.83, 0.58], "O82": [5.11, 3.55, 2.54], "O84": [4.43, 1.06, 3.79], "O87": [1.88, 6.69, 5.17], "O89": [6.68, 5.21, 6.22], "Si92": [3.39, 3.66, 10.6], "Si93": [2.2, 5.27, 2.06], "Si98": [8.53, 8.49, 6.36], "Si100": [4.69, 8.57, -0.21], "Si101": [7.18, 6.94, 0.29], "Si104": [8.48, 2.92, 9.57], "Si105": [3.27, 6.06, 4.51], "Si106": [4.64, 0.6, 5.31], "Si108": [6.22, 4.77, 9.72]}}, {"charge": "0", "unpaired_electrons": 0, "lowest_of_the_charges_tried_at_fermi_levels": "above 0.92 eV and below 5.37 eV", "formation_energy_in_r2scan_ev": 1.85, "bonds_of_the_added_Si": "O at 1.60, O at 1.60, O at 1.61, O at 1.67 Å", "other_minima": [{"uncorrected_energy_over_this_in_hse06_ev": 0.21, "unpaired_electrons": 0}], "unpaired_electrons_tried_in_either_method": [0], "starts": {"HSE06": 3, "r²SCAN": 12}, "largest_force_ev_per_angstrom": 0.039, "relaxed_positions_of_atoms_that_moved_over_0.15_angstrom": {"Hf1": [3.07, 3.35, 6.61], "Hf2": [8.64, 5.63, 6.02], "Hf3": [0.29, 6.22, 6.47], "Hf4": [2.84, 8.55, 6.18], "Hf5": [2.5, 6.56, 9.45], "Hf7": [3.54, 2.75, 3.36], "Hf8": [0.4, 1.57, 1.88], "Hf9": [6.42, 3.24, 6.49], "Hf11": [0.36, 3.49, 4.68], "Hf12": [5.4, 6.56, 7.04], "O18": [1.04, 11.37, 3.26], "O21": [9.71, 7.37, 6.74], "O23": [2.93, 4.51, 0.88], "O24": [3.51, 7.56, -0.64], "O26": [7.25, 7.5, 6.62], "O27": [3.15, 6.85, 7.66], "O28": [1.1, 7.78, 10.1], "O31": [5.89, 6.11, 8.89], "O32": [0.89, 6.04, 1.58], "O33": [4.31, 7.1, 5.26], "O35": [8.59, 7.32, 10.41], "O36": [-0.51, 2.71, 3.1], "O37": [8.27, 6.16, 4.25], "O38": [10.74, 5.36, 5.62], "O39": [4.62, 8.81, 7.33], "O41": [6.05, 10.95, 8.01], "O43": [4.66, 4.31, 7.29], "O47": [0.9, 8.17, 6.96], "O48": [7.65, 4.38, 2.46], "O50": [10.04, 5.56, 2.56], "O51": [3.63, 4.49, 4.84], "O52": [1.78, 9.41, 4.58], "O57": [7.15, 3.71, 8.83], "O59": [8.68, 3.59, 6.42], "O60": [4.88, 4.01, 10.14], "O63": [1.35, 4.42, 6.49], "O64": [11.59, 6.18, 8.82], "O66": [9.19, 1.83, 8.69], "O67": [11.05, 6.03, 11.33], "O70": [4.69, 1.98, 6.15], "O73": [7.07, 5.23, 11.01], "O74": [1.75, 4.11, 3.13], "O80": [6.65, 3.05, 4.56], "O81": [5.9, 7.88, 0.56], "O82": [5.11, 3.56, 2.52], "O84": [4.46, 1.05, 3.77], "O87": [1.89, 6.66, 5.17], "O89": [6.67, 5.21, 6.24], "Si92": [3.39, 3.67, 10.61], "Si93": [2.2, 5.27, 2.09], "Si96": [11.15, 5.57, 1.43], "Si98": [8.52, 8.48, 6.36], "Si100": [4.7, 8.6, -0.22], "Si101": [7.21, 6.98, 0.25], "Si104": [8.49, 2.95, 9.57], "Si105": [3.28, 6.06, 4.53], "Si106": [4.6, 0.54, 5.29], "Si108": [6.22, 4.78, 9.72]}}, {"charge": "−1", "unpaired_electrons": 1, "carriers": "some trapped elsewhere in the film", "formation_energy_in_r2scan_ev": 6.44, "correction_included_in_hse06_ev": 0.4, "bonds_of_the_added_Si": "O at 1.60, O at 1.61, O at 1.64, O at 1.67 Å", "atoms_with_most_spin": [{"atom": "Hf1", "spin": 0.36, "from_the_added_atom_angstrom": 4.5, "bonds": "O at 1.94, O at 2.04, O at 2.09, O at 2.14, O at 2.28, O at 2.45 Å"}, {"atom": "Hf7", "spin": 0.29, "from_the_added_atom_angstrom": 6.2, "bonds": "O at 1.96, O at 2.05, O at 2.09, O at 2.11, O at 2.26, O at 2.29 Å"}], "other_minima": [{"uncorrected_energy_over_this_in_hse06_ev": 0.3, "unpaired_electrons": 1}, {"uncorrected_energy_over_this_in_hse06_ev": 0.78, "unpaired_electrons": 1, "carriers": "on or beside the defect"}], "unpaired_electrons_tried_in_either_method": [1], "starts": {"HSE06": 4, "r²SCAN": 19}, "largest_force_ev_per_angstrom": 0.041, "relaxed_positions_of_atoms_that_moved_over_0.15_angstrom": {"Hf1": [3.28, 3.17, 6.47], "Hf7": [3.64, 2.38, 3.56], "Hf10": [3.44, 0.76, 0.47], "Hf12": [5.29, 6.55, 6.76], "O18": [0.78, 11.39, 3.17], "O19": [2.05, 2.04, 4.92], "O23": [2.95, 4.44, 0.98], "O26": [6.66, 7.91, 6.42], "O27": [2.72, 6.67, 7.49], "O29": [8.59, 8.86, 4.76], "O31": [5.26, 5.97, 8.72], "O32": [0.93, 5.79, 1.92], "O35": [8.68, 7.35, 10.41], "O39": [4.25, 8.63, 7.7], "O43": [4.9, 3.59, 7.45], "O46": [7.79, 2.38, 10.96], "O47": [0.77, 8.21, 6.86], "O48": [7.52, 4.42, 2.29], "O57": [7.18, 3.84, 8.88], "O60": [4.91, 3.92, 10.28], "O66": [9.11, 1.91, 8.73], "O70": [4.65, 1.82, 5.53], "O73": [6.86, 5.54, 10.81], "O75": [9.58, 4.13, 10.01], "O77": [3.32, -0.5, 5.84], "O83": [5.79, 9.03, 9.75], "O84": [4.28, 0.44, 3.52], "O89": [6.85, 5.29, 6.51], "Si104": [8.45, 3.03, 9.65], "Si106": [4.56, 0.21, 5.08], "Si108": [6.05, 4.83, 9.61]}}, {"charge": "−2", "unpaired_electrons": 0, "carriers": "on or beside the defect", "lowest_of_the_charges_tried_at_fermi_levels": "above 5.37 eV", "formation_energy_in_r2scan_ev": 10.96, "correction_included_in_hse06_ev": 0.92, "bonds_of_the_added_Si": "O at 1.66, O at 1.68, O at 1.75, Hf at 2.72 Å", "other_minima": [{"uncorrected_energy_over_this_in_hse06_ev": 0.4, "unpaired_electrons": 0}], "unpaired_electrons_tried_in_either_method": [0, 2], "starts": {"HSE06": 2, "r²SCAN": 20}, "largest_force_ev_per_angstrom": 0.041, "relaxed_positions_of_atoms_that_moved_over_0.15_angstrom": {"Hf1": [3.14, 3.29, 6.61], "Hf4": [2.7, 8.42, 6.22], "Hf5": [2.65, 6.63, 9.44], "Hf6": [0.84, 9.54, -0.13], "Hf7": [3.58, 2.8, 3.35], "Hf8": [0.42, 1.44, 1.91], "Hf12": [5.5, 6.43, 7.35], "Hf13": [10.4, 7.68, 10.04], "O18": [1.02, 11.3, 3.29], "O20": [1.26, 9.17, 1.79], "O23": [2.98, 4.64, 0.82], "O24": [2.93, 8.38, -0.43], "O26": [6.82, 7.84, 6.77], "O27": [2.34, 6.78, 7.52], "O28": [0.95, 7.65, 9.95], "O29": [8.6, 8.83, 4.83], "O31": [4.52, 6.62, 9.08], "O32": [0.88, 6.05, 1.61], "O33": [4.24, 6.99, 5.47], "O34": [7.69, 6.84, 1.66], "O35": [8.46, 7.46, 10.5], "O36": [-0.41, 2.71, 3.07], "O38": [10.9, 5.4, 5.59], "O43": [4.74, 4.33, 7.22], "O48": [7.71, 4.33, 2.36], "O50": [9.96, 5.69, 2.51], "O51": [3.66, 4.45, 4.82], "O52": [1.85, 9.39, 4.58], "O57": [7.16, 3.47, 8.81], "O60": [4.9, 4.01, 10.03], "O63": [1.43, 4.34, 6.53], "O64": [11.27, 6.09, 8.76], "O65": [4.27, 10.1, 0.8], "O66": [9.23, 1.74, 8.68], "O67": [10.98, 6.07, 11.32], "O68": [11.01, 9.45, 4.03], "O70": [4.78, 1.99, 6.15], "O73": [7.0, 5.27, 10.83], "O74": [1.81, 4.13, 3.1], "O77": [3.32, -0.21, 5.69], "O80": [6.7, 3.18, 4.55], "O81": [5.58, 7.77, 0.47], "O82": [5.15, 3.57, 2.49], "O84": [4.53, 1.11, 3.75], "O88": [11.48, 4.16, 0.82], "O89": [6.96, 5.25, 6.49], "Si92": [3.42, 3.76, 10.56], "Si93": [2.23, 5.32, 2.08], "Si95": [0.91, 9.64, 3.28], "Si96": [11.12, 5.63, 1.42], "Si100": [4.51, 8.81, -0.14], "Si101": [7.01, 7.01, 0.19], "Si105": [3.3, 6.02, 4.56], "Si106": [4.64, 0.58, 5.26], "Si108": [6.24, 4.83, 9.42]}}]}